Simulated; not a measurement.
{"formula": "Zr5FeSb3", "space_group": "P6_3/mcm", "property": "relaxed structure and formation energy", "method": {"name": "r²SCAN", "program": "dft", "known_error": "On magnetic metals in our tests, it missed measured formation enthalpies by 0.08 eV per atom and volumes by 2% on average. Its competing phases and elements may have used one too. Put on one zero, their energies agreed within 0.13 meV per atom in nine of ten, but about one magnetic run in fifty ended in another state."}, "notes": ["A learned potential took the relaxation's first steps, and DFT finished it. No distortion of lower symmetry was looked for, except any that an order of spins or orbitals brings, so the crystal may be unstable against one.", "The values with spin–orbit coupling rest on a further run, with no atom moved and the spins started along c. All the others leave it out.", "The hull is built from a list of measured and predicted phases of these elements, in the same method. Most of those were relaxed by a learned potential and then loosely by DFT, which in a few left the potential's cell as it was.", "In our tests the cohesive energies of 22 transition metals missed by 0.4 eV per atom on average, and a compound carries its elements' errors in proportion.", "The states at the Fermi level are averaged over about 0.1 eV.", "A label such as Zr1 counts that element's sites, in the structure's order.", "The formation energy is relative to ω-Zr (lower in r²SCAN than its usual form), ferromagnetic bcc Fe and rhombohedral Sb.", "Our list of phases has no other structure of this formula, so none was compared.", "r²SCAN puts the magnetic metals Cr, Fe and Co too low in energy beside many of their compounds, so one that has been made can seem unstable, most of all where that element is among its competing phases. In our tests, the formation energies of CoSb, Co₂P, Zr₂Co, HfCo₂, FeGe, FeSi and Cr₃Si lay about 0.1 to 0.2 eV per atom above measured ones, but those of Pt's alloys with Cr or Fe (CrPt₃, FePt, FePt₃ and Fe₃Pt) lay about as far below.", "A non-collinear magnetic order, of which none was calculated, may be lower.", "r²SCAN can give a metal moments that are too large, or that the real one lacks, and can choose the wrong order."], "caution": "Some of these results are doubtful; see the notes after them.", "structure": {"cell": {"a": 8.648, "c": 5.8}, "sites": [["Zr", "4d", "1/3", "2/3", 0], ["Zr", "6g", 0.2626, 0, 0.25], ["Fe", "2b", 0, 0, 0], ["Sb", "6g", 0.615, 0, 0.25]], "relaxed_in": "r²SCAN", "before_relaxation": {"source": "a calculated one from the Materials Project", "space_group": "P6_3/mcm", "cell": {"a": 8.673, "c": 5.799}, "sites": [["Zr", "4d", "1/3", "2/3", 0], ["Zr", "6g", 0.2557, 0, 0.25], ["Fe", "2b", 0, 0, 0], ["Sb", "6g", 0.609, 0, 0.25]]}}, "values": {"formation_energy_eV_per_atom": -0.696, "energy_above_hull_meV_per_atom": 19, "cohesive_energy_eV_per_atom": 5.22, "band_gap_eV": 0.0, "states_at_fermi_level_per_eV_per_atom": 0.56, "unenhanced_sommerfeld_coefficient_mJ_per_K2_per_mol_of_atoms": 1.32, "density_g_per_cm3": 7.76, "volume_Å3_per_atom": 20.87, "magnetic_order": "antiferromagnetic", "kind_of_order_is_decided_in_this_method": true, "net_moment_μB_per_formula_unit": 0.0, "formation_energy_with_spin_orbit_eV_per_atom": -0.696, "band_gap_with_spin_orbit_eV": 0.0, "states_at_fermi_level_with_spin_orbit_per_eV_per_atom": 0.56, "dimensions_of_bonding": 3, "is_polar": false, "nearest_neighbours_Å": {"Zr–Fe": 2.69, "Zr–Zr": 2.9, "Zr–Sb": 2.95}, "neighbours": {"Zr1": "8 Zr (2 at 2.90 and 6 at 3.54 Å) and 6 Sb at 3.05 Å", "Zr2": "2 Fe at 2.69 Å, 5 Sb (2 at 2.95, 1 at 3.05 and 2 at 3.09 Å) and 8 Zr (4 at 3.54 and 4 at 3.68 Å)", "Fe": "6 Zr at 2.69 Å and 2 Fe at 2.90 Å", "Sb": "9 Zr (2 at 2.95, 5 at 3.05 and 2 at 3.09 Å) and 2 Sb at 3.52 Å"}, "shortest_distances_of_other_pairs_Å": {"Fe–Sb": 3.63}, "lowest_mixture_of_other_formulas": [{"formula": "Zr10Sb7", "space_group": "P-31m", "share_of_atoms": 0.708, "formation_energy_eV_per_atom": -0.831, "structure_is_from": "our own calculations"}, {"formula": "ZrFe2", "space_group": "Fd-3m", "share_of_atoms": 0.167, "formation_energy_eV_per_atom": -0.199, "structure_is_from": "the Materials Project"}, {"formula": "Zr2Sb", "space_group": "I4/mmm", "share_of_atoms": 0.125, "formation_energy_eV_per_atom": -0.745, "structure_is_from": "the Materials Project"}], "energy_above_that_mixture_meV_per_atom": 19}, "notes_on_the_results": {"notes": ["The relaxed crystal is itself among the listed phases, one from the Materials Project, and the Materials Project or the COD lists a sample in its space group.", "In its magnetic order, a distortion shifts atoms by up to 0.08 Å, which is averaged out in the structure that is given."]}, "run_times": {"relaxation_and_ground_state": ["r²SCAN single point, 13 runs: from 23 s (18 atoms, 175 k-points, light settings) to 6.1 min (36 atoms, 144 k-points, spin-polarised, light settings) on 4 vCPUs, summing to 21 min.", "r²SCAN single point, 2 runs (36 atoms, spin-polarised): 4 s (126 k-points, light settings) and 8 s (180 k-points) on one H100 GPU.", "r²SCAN single point, 4 runs (spin-polarised): from 95 s (36 atoms, 144 k-points, light settings) to 5.0 min (36 atoms, 180 k-points) on 16 vCPUs, summing to 12 min.", "r²SCAN relaxation (18 atoms, 175 k-points, spin-polarised, 5 steps): 2.4 min on 4 vCPUs (Intel Xeon Platinum 8488C).", "r²SCAN relaxation, 3 runs (36 atoms, spin-polarised): from 55 s (60 k-points, 4 steps) to 2.0 min (100 k-points, 6 steps) on 16 vCPUs (AMD EPYC), summing to 4.9 min.", "r²SCAN single point with band energies (36 atoms, 180 k-points, bands at 71 k-points, spin-polarised): 5.4 min on 16 vCPUs (AMD EPYC).", "r²SCAN single point with density of states (36 atoms, 32 k-points, 256-point k-mesh for the density of states, spin-polarised): 2.5 min on 16 vCPUs (AMD EPYC).", "r²SCAN+SOC single point with density of states (36 atoms, 32 k-points, 256-point k-mesh for the density of states): 82 s on one H100 GPU.", "Together these used 8.1 vCPU-hours and 94 s of an H100."]}}